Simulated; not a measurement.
{"formula": "K3Mn2Cl7", "space_group": "I4/mmm", "property": "effective masses", "method": {"name": "r²SCAN+U+rVV10 without spin–orbit coupling or phonons, as the bare bands' conductivity masses, averaged over each edge's carriers at 300 K", "program": "The DFT code and BoltzTraP2 26.3.1"}, "notes": ["A carrier's mass is the harmonic mean over directions.", "The distance to the next band is the least at one k-point, among the states within 0.1 eV of the edge.", "The moments are held in their order, which a real crystal may have lost at 300 K. Another order, even of nearly the same energy, can halve or double a heavy mass.", "Values are capped at 50 mₑ. A heavier mass is only rough, and the interpolation's noise can make it far too light.", "These masses can depend strongly on the U, and with the same U two codes differed by a quarter in one of our tests. Real carriers in such a crystal may hop as small polarons, which are left out.", "The remaining notes are on the crystal's structure and ground state.", "In our tests on five chlorides and bromides, the gap in r²SCAN with a U was up to 1.5 eV too narrow.", "r²SCAN+U+rVV10 can choose the wrong magnetic order, or give one to a crystal that really has none."], "caution": "Some of these results are doubtful; see the notes after them.", "structure": {"cell": {"a": 4.997, "c": 25.327}, "sites": [["K", "2a", 0, 0, 0], ["K", "4e", 0, 0, 0.1807], ["Mn", "4e", 0, 0, 0.399], ["Cl", "2b", 0, 0, 0.5], ["Cl", "4e", 0, 0, 0.3014], ["Cl", "8g", 0, 0.5, 0.0964]], "relaxed_in": "r²SCAN+U+rVV10 (U = 1.7 eV on Mn)", "starting_structure": "a calculated one from the Materials Project"}, "values": {"electron_mass_mₑ": 4.0, "electron_masses_by_direction_mₑ": {"in the ab plane": 2.7, "along c": "over 50"}, "electron_density_of_states_mass_mₑ": 8.9, "effective_density_of_conduction_states_at_300_K_per_cm3": 6.6e+20, "distance_to_the_next_conduction_band_of_its_spin_eV": 0.0, "hole_mass_mₑ": 6.0, "hole_masses_by_direction_mₑ": {"in the ab plane": 7.2, "along c": 4.4}, "hole_density_of_states_mass_mₑ": 7.0, "effective_density_of_valence_states_at_300_K_per_cm3": 4.7e+20, "distance_to_the_next_valence_band_of_its_spin_eV": 0.0}, "ground_state": {"method": "r²SCAN+U+rVV10", "program": "dft", "energy_above_hull_meV_per_atom": 19, "magnetic_order": "antiferromagnetic"}, "notes_on_the_results": {"notes": ["Electrons: 2.67 mₑ in the ab plane and 140 along c, with a harmonic mean of 3.97. Their density-of-states mass, with all bands and valleys, is 8.86 mₑ. Two bands of one spin meet at the edge.", "The magnetic cell is twice as large as the crystal's primitive cell. That folds the bands, so the next band can be the same one, brought from another wavevector."], "on_the_method": {"known_error": "We have no test on magnets or on bands as narrow as its electrons' and holes', whose masses depend strongly on the functional and the U, and whose real carriers often hop as small polarons."}}, "run_times": {"this_property": ["r²SCAN+U+rVV10 single point with band energies, 7 runs (24 atoms, 64 k-points, spin-polarised): from 17 s (bands at 2 k-points) to 2.6 min (bands at 320 k-points) on 16 vCPUs (AMD EPYC), summing to 8.7 min.", "BoltzTraP2, band interpolation and Boltzmann transport (24 atoms, 24 bands, 418 irreducible k-points): 16 s on 4 vCPUs (AMD EPYC).", "Together these used 2.3 vCPU-hours."]}}